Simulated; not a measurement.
{"formula": "Y2Cr2O7", "space_group": "C2/m", "property": "magnetic ordering temperature, exchange couplings and magnons", "method": {"name": "r²SCAN linear response, with a classical Monte Carlo", "program": "The DFT code and UppASD 6.0.2", "known_error": "On insulators it came within a fifth of the measured ordering temperature for 10 of 16 in our first test, but within a quarter for only 3 of 11 in a second, where it gave 0.5 to 5 times the measured one."}, "notes": ["These values belong to the calculated collinear order, which may well not be the real one, and another order would have others.", "The spins are turned slightly, with all the electrons free to relax, and the energy is mapped on E = −Σ J e·e over pairs of unit vectors, so a positive J favours parallel spins.", "The response is on a k-mesh of 60 points, with 232 empty bands and a smearing of 0.05 eV.", "The response leaves out the U with which the crystal was relaxed.", "The model leaves out anisotropy, which can hold a collinear order against a small gain.", "The Curie–Weiss temperature is much rougher than an ordering temperature, and can have the wrong sign where couplings compete.", "A coupling's neighbours are the number of such pairs that an atom of its first site has, on average.", "With the same couplings, quantum spins S would have mean-field and Curie–Weiss temperatures (S + 1)/S times as large as these classical ones.", "For Cr, Mn, Fe and Ni, r²SCAN's couplings are about 1.1 to 1.7 times too strong (judging by Alaei et al., arXiv:2504.15764). Classical spins order too low, which partly hides that in the temperature.", "The remaining notes are on the crystal's structure and ground state.", "In our tests on oxides, the gap in r²SCAN with a U missed measured ones by 0.5 eV on average, and was about as often too wide as too narrow.", "r²SCAN+U can choose the wrong magnetic order, or give one to a crystal that really has none."], "caution": "Some of these results are doubtful; see the notes after them.", "values": {"mean_field_temperature_K": 235, "curie_weiss_temperature_K": -192, "model_keeps_the_order": false, "magnon_bandwidth_meV": null, "mean_spins_with_what_they_induce_μB": {"Cr": 1.89}, "chief_couplings": [{"pair": "Cr–Cr", "distance_Å": 3.47, "neighbours": 1, "spins": "parallel", "J_meV": 4.6}, {"pair": "Cr–Cr", "distance_Å": 3.56, "neighbours": 1, "spins": "opposed", "J_meV": -55.8}, {"pair": "Cr–Cr", "distance_Å": 4.75, "neighbours": 2, "spins": "half opposed", "J_meV": 0.21}, {"pair": "Cr–Cr", "distance_Å": 7.21, "neighbours": 4, "spins": "half opposed", "J_meV": 0.13}]}, "structure": {"cell": {"a": 6.769, "b": 9.311, "c": 5.052, "beta": 101.22}, "sites": [["Y", "4g", 0, 0.3083, 0], ["Cr", "4i", 0.2393, 0, 0.4044], ["O", "2c", 0, 0, 0.5], ["O", "4i", 0.4112, 0, 0.7214], ["O", "8j", 0.234, 0.1592, 0.2114]], "relaxed_in": "r²SCAN+U (U = 1 eV on Cr)", "starting_structure": "a calculated one from the Alexandria database"}, "ground_state": {"method": "r²SCAN+U", "program": "dft", "energy_above_hull_meV_per_atom": 107, "magnetic_order": "antiferromagnetic"}, "notes_on_the_results": {"notes": ["In this calculation it is an insulator.", "All of one atom's couplings add up to: Cr +60.4 meV. In such a sum each counts as positive where it favours this order. The model fades them out between 7 and 14 Å, and each sum is of the faded ones, though the chief couplings are given whole. In the model, parallel spins lie 55 meV per spin above this order, with the structure held.", "Cooled in UppASD, the model ends in a spiral or canted state, 0.18 meV per spin below this order. That gain is 0.6% of the cooled state's energy. In that state the Cr–Cr pairs at 4.75 Å that are opposed in this order have a mean cosine of +0.01, and the Cr–Cr pairs at 7.21 Å that are opposed in this order have a mean cosine of +0.78.", "In a classical Monte Carlo (UppASD) the cooled state orders at 16 K, against 235 K in mean field. That state isn't the collinear order that was calculated, but is nearly level with it and has no net moment either, so its temperatures are taken for the crystal's.", "The remaining notes are on the crystal's structure and ground state.", "Another structure of this formula, one built by analogy with a form of Y₂Mn₂O₇, in space group I4_1/a, lies 69 meV per atom below the crystal."]}, "run_times": {"this_property": ["r²SCAN single point (22 atoms, 60 k-points, spin-polarised, light settings): 27 s on 16 vCPUs (Intel Xeon).", "r²SCAN single point with exchange couplings (22 atoms, 60 k-points, spin-polarised): 14 min on 16 vCPUs (Intel Xeon).", "UppASD, classical Heisenberg Monte Carlo temperature scan with the model's ground state (4 spins and 294 couplings per cell, supercells of some thousands of spins): 40 s on 16 vCPUs (AMD EPYC).", "Together these used 4.0 vCPU-hours."]}}